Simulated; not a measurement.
{"molecule": "Si(SH)3", "what": "The cross section and rate for the ionisation of tris(sulfanyl)silicon by electrons, with its polarisability, in the gas", "formula": "H3S3Si", "ligands": {"SH": "sulfanyl"}, "about": "Each species is calculated as one molecule in vacuum, in its lowest form found. Molecules are chosen to fill series, and some have never been made.", "series": ["The ions of M(SH)3, in the gas", "The ions of SiX3, in the gas", "The ions of SiH₃₋ₙ(SH)ₙ, in the gas", "The ions of SiMe₃₋ₙ(SH)ₙ, in the gas", "The ions of SiF₃₋ₙ(SH)ₙ, in the gas", "The ions of SiCl₃₋ₙ(SH)ₙ, in the gas", "The ions of Si(SH)ₙ, in the gas"], "method": {"structure": "The lowest form found of the neutral, a doublet, from starts that the learned potential OrbMol-v2 proposed. It was relaxed in ωB97X-D3(BJ), in PySCF.", "cross_section": "The binary-encounter-Bethe (BEB) model of Kim and Rudd (Phys. Rev. A 50, 3954), a formula with no fitted constant, on the binding and kinetic energies of Hartree–Fock orbitals from PySCF 2.15.1. Those are in def2-TZVP. The level with the largest share (93%) of the orbital that ωB97X-D3(BJ)'s ion lacks is moved to ωB97M-V's vertical ionisation energy, as is any that lies above that, and the others keep Hartree–Fock's energies, which are often too deep. The rates depend strongly on those levels, so they're rougher than the peak. It's the total over all the ions that a collision gives, but leaves out excitation followed by autoionisation. Orbitals of like energies are listed together. Atoms beyond Ne have that basis uncontracted, and SBKJC core potentials, after Huo and Kim (Chem. Phys. Lett. 319, 576). Ionisation from those cores is left out.", "on_G₀W₀'s_levels": "The same sum, on ωB97X-D3(BJ)'s orbitals in that basis, with their binding energies from PySCF's G₀W₀ (density-fitted, by analytic continuation), and with no level moved. Each estimates a band of the photoelectron spectrum, without spin–orbit coupling, though beyond about 20 eV a real band often breaks up into satellites. Levels that DFT puts deeper than 40 eV only keep DFT's energies, and are marked so. A level's make-up is Löwdin's, in the free atoms' orbitals. Each spin has levels of its own, which only roughly stand for the ion's multiplets.", "dipole_and_polarisability": "ωB97M-V without its VV10 term, in PySCF, with all electrons in x2c-TZVPPall and diffuse functions. The polarisability is the electronic part alone, from the dipole in small static fields."}, "checks_against_measurements": ["On 13 measured peak cross sections of main-group molecules (etchants, CO2 and halides of Si, Ga, Ge and Sn), BEB on Hartree–Fock's levels is off by a mean of 1.54 Å² (20.6%), and it misses the limits that were set beforehand (20% in values, 50% in their differences, and 85% of those with the right sign). Its mean signed error is -9.8%, and its largest is 3.71 Å². Its differences between related molecules are 38% off, and 10 of the 11 that are clearly not zero have the right sign. On those 13, BEB on G₀W₀'s levels is off by 22.7%, and misses the limits too. On 7 more (alcohols, oxides of nitrogen and C2H2), which are too few to judge, the two are off by 12.5% and 20.6%, or 16.1% and 19.5% with a rough value for SiMe4.", "The rates, and the cross sections away from the peak, aren't checked.", "On 240 measured photoelectron bands up to 20 eV, of 50 small closed-shell molecules with no metal (matched in order), G₀W₀ is off by a mean of 0.24 eV (1.6%) and at most 1.0 eV, which passes the limit of 3% that was set beforehand. On 58 measured first bands of closed shells, many with heavy atoms, G₀W₀ is off by a mean of 0.15 eV (1.3%) and at most 0.5 eV, which passes the limit of 3% that was set beforehand. Radicals' aren't checked.", "On 16 measured polarisabilities (of hydrides, halides, three metallocenes and OsO4), ωB97M-V is off by a mean of 0.31 Å³ (3.6%), which passes the limit of 6% that was set beforehand, as do its trends. It had no case like this one, so this counts as unchecked."], "vertical_ionisation_energy_eV": {"ωB97M-V": 7.66, "PBE0-D3(BJ)": 7.77, "r²SCAN-D4": 7.72, "B2GP-PLYP-D3(BJ)": 7.69, "CCSD(T)": 7.72}, "Hartree–Fock_orbitals_[binding_eV,kinetic_eV,electrons]": [[8.7, 18.2, 1, "moved to the ionisation energy"], [10.5, 18.3, 2], [10.8, 18.2, 3], [11.6, 17.1, 1], [12.4, 18.5, 2], [12.8, 18.5, 2], [14.1, 16.8, 1], [14.9, 15.8, 1], [15.4, 18.1, 4], [17.6, 15.5, 1], [18.3, 14.4, 1], [26.3, 12.1, 4], [27.6, 9.8, 2]], "BEB_cross_section_Å²": {"8 eV": 0.058, "10 eV": 0.412, "12 eV": 1.23, "15 eV": 3.38, "20 eV": 7.14, "30 eV": 11.7, "50 eV": 14.7, "70 eV": 14.8, "100 eV": 13.8, "200 eV": 10.2, "500 eV": 5.69, "1000 eV": 3.37}, "its_peak": {"eV": 60, "Å²": 15.0}, "BEB_rate_coefficient_for_Maxwellian_electrons_m³_per_s": {"kT = 2 eV": {"value": 7.2e-16, "with_the_methods'_highest_and_lowest_ionisation_energies": [7e-16, 7.2e-16]}, "kT = 3 eV": {"value": 4.8e-15, "with_the_methods'_highest_and_lowest_ionisation_energies": [4.7e-15, 4.8e-15]}, "kT = 5 eV": {"value": 2.7e-14, "with_the_methods'_highest_and_lowest_ionisation_energies": [2.6e-14, 2.7e-14]}, "kT = 10 eV": {"value": 1.2e-13, "with_the_methods'_highest_and_lowest_ionisation_energies": [1.2e-13, 1.2e-13]}}, "on_G₀W₀'s_levels": {"G₀W₀_levels_[binding_eV,kinetic_eV,electrons,make-up]": [[8.0, 18.1, 1, "49% S 3p, 32% Si 3p"], [10.1, 18.5, 2, "97% S 3p"], [10.3, 18.8, 2, "98% S 3p"], [10.5, 17.4, 1, "83% S 3p"], [10.9, 17.3, 1, "74% S 3p"], [11.9, 18.6, 2, "77% S 3p"], [12.1, 18.6, 2, "78% S 3p"], [13.5, 16.6, 1, "62% S 3p"], [13.9, 16.0, 1, "54% S 3p"], [14.6, 18.1, 4, "57% S 3p, 25% H 1s"], [16.6, 14.9, 2, "48% S 3p, 29% Si 3s"], [22.7, 12.2, 4, "70% S 3s"], [23.6, 9.7, 2, "62% S 3s"]], "BEB_cross_section_Å²": {"10 eV": 0.308, "12 eV": 1.43, "15 eV": 3.97, "20 eV": 8.12, "30 eV": 13.2, "50 eV": 16.3, "70 eV": 16.3, "100 eV": 15.0, "200 eV": 11.1, "500 eV": 6.1, "1000 eV": 3.6}, "its_peak": {"eV": 58, "Å²": 16.4}, "BEB_rate_coefficient_for_Maxwellian_electrons_m³_per_s": {"kT = 2 eV": 7.7e-16, "kT = 3 eV": 5.3e-15, "kT = 5 eV": 3e-14, "kT = 10 eV": 1.4e-13}, "agreement": "Its first level, at 8.04 eV, is 5% above ωB97M-V's vertical ionisation energy. Its peak is 10% above that on Hartree–Fock's levels, and its rate at kT = 3 eV is 12% above theirs."}, "in_ωB97M-V": {"dipole_moment_D": 1.46, "mean_polarisability_Å³": 14.5}, "atoms_in_ωB97X-D3(BJ)_Å": "Si 0.000 0.000 0.000; S -1.881 0.001 -0.996; H -1.819 1.302 -1.314; S 0.248 -1.894 0.938; H -0.688 -1.663 1.870; S 1.523 0.209 -1.471; H 2.508 0.338 -0.570", "run_times": ["ωB97X-D3(BJ) relaxations of a neutral species, with its vibrations, and its single points in four functionals and with spin–orbit coupling, and its ions at that structure, its Hartree–Fock orbitals and its dipole in small fields, in PySCF (7 atoms): 656 s on 4 vCPUs (AMD EPYC).", "ωB97X-D3(BJ) single points of a neutral and its cation, with the neutral's Hartree–Fock orbitals and G0W0 levels, in PySCF (7 atoms): 39 s on 4 vCPUs (AMD EPYC)."]}